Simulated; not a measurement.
{"material": "amorphous SiO₂/largely crystalline HfO₂ with an oxide layer of 75% Ga and 25% Ti", "family": "dipole layers between amorphous silica and largely crystalline hafnia", "design": {"dopant": "Ga", "codopant": "Ti", "share": 25}, "added_cations_1e14_per_cm2": {"Ga": 5.44, "Ti": 1.81}, "method": "Learned potentials made this structure. NEP89 quenched the two films, and PET-MAD relaxed them, and then, with every mass set to 25 u, melted the middle of the stack at 5000 K, held it at 3200 K for 4.5 ps, cooled it to 1400 K in 9 ps and then to 100 K, and relaxed it. r²SCAN at 500 eV (PAW, Γ point, dipole correction) then relaxed it for up to 12 steps, towards 0.12 eV/Å. Atoms tagged 0 stayed where the potentials put them, and those tagged 2 moved as one body. The undoped stacks' and crystalline oxides' values were calculated beforehand in the DFT code, with the same PAW files. A threshold shift is the vacuum step of a blank, which is the same stack with a layer of HfO₂, less this stack's.", "check_against_measurements": "This method missed its check: for six elements, differences between mean shifts were 0.32 V off, where 0.25 was allowed and predicting no change gives 0.44. That supports a large change's direction, and not its size. The other quantities are unchecked. No measured shift was compared for Ga. Measured with Ti alone, in other stacks: about +0.25 V for 1 nm of its oxide (Maeng et al., Applied Physics Letters 96, 082905, 2010).", "limits": "There is no silicon channel, gate metal or fixed charge, and the layer was put at the interface by hand. The potentials have no explicit long-range electrostatics. PET-MAD's energies favour large dipoles more than r²SCAN's do, so it probably exaggerates differences between layers. The slab's free faces can set its gap. The melt's height is fixed by an assumed volume for each oxide, which the added thickness mostly repeats.", "note": "This is one small glass. Its step scatters from glass to glass by 0.6 to 1.2 V, depending on the layer, so only the mean of many is a prediction. A state's shares are as the DFT code divides it among the atoms, and another division would give other shares.", "zero_of_the_shifts": "The blank only adds HfO₂ to HfO₂, which should shift nothing, yet its vacuum step lies 0.26 ± 0.05 V from that of the stack with no layer, for an unknown cause. So the zero of these shifts is unsure by about that much, and those from the blank were mostly more negative than the measured ones.", "threshold_shift_of_all_cells_V": {"mean": 0.077, "standard_error": 0.066, "cells": 128, "mean_from_the_stack_with_no_layer": 0.342}, "r2SCAN": {"vacuum_step_hafnia_less_silica_eV": -0.586, "slab_gap_eV": 2.712, "highest_filled_state_shares": {"O": 0.94, "Si": 0.0, "Hf": 0.06, "Ti": 0.0, "Ga": 0.0}, "lowest_empty_state_shares": {"O": 0.23, "Si": 0.01, "Hf": 0.01, "Ti": 0.74, "Ga": 0.0}, "threshold_shift_V": -0.958, "largest_force_left_eV_per_angstrom": 0.095, "dopants": {"Ga": {"effective_coordination_number": 4.17, "oxygen_bond_angstrom": 1.865, "share_of_its_oxygens_on_Si": 0.53, "share_of_its_oxygens_on_Hf": 0.37}, "Ti": {"effective_coordination_number": 3.91, "oxygen_bond_angstrom": 1.837, "share_of_its_oxygens_on_Si": 0.38, "share_of_its_oxygens_on_Hf": 0.25}}, "Si_O_Si_bridges": 41, "oxygens_on_one_Si": 14, "O_O_bonds": 0}, "structure_from_the_learned_potentials": {"cell_angstrom": [10.5, 10.5, 29.0], "elements": "O Si Si Si O O O Si O O O O O O O Si O O Si Si O O Si O O Si O O Si O Si O Si O Si O O O Si O O O O O Si Si O O O Si O O O O Si O O Si O O O O O Si O Si O Si Si Si O O O O O Hf O Hf O O Hf Hf Hf Hf Hf O O O Hf O O O O Hf O Hf O O O O O O O O O O O O O Hf O Hf Hf O Hf Hf O O O O Hf Hf O O O Hf O O Hf O Hf Hf Hf O O O Hf O O O O Hf O O O O Ti O O O Ga O Ga Ti O Ga O O O O Ga O O Ga Ga", "tags": "111010100110101011000100100011101000011111101111011010101000010100111010111121111111212121222221221212221222122122211111211122211122221122122121111111111111111111111", "positions_angstrom": [[9.83, 8.219, 10.877], [5.998, 9.195, 10.413], [1.608, 7.939, 15.338], [6.634, 8.382, 7.556], [6.319, 1.52, 12.988], [3.826, 2.789, 8.871], [7.186, 8.695, 11.503], [9.465, 2.589, 8.324], [0.504, 2.255, 7.86], [6.454, 6.658, 13.89], [1.836, 8.086, 9.711], [0.215, 10.23, 7.818], [4.636, 8.312, 10.396], [9.564, 5.928, 6.137], [5.753, 0.25, 10.738], [0.152, 10.073, 6.182], [5.156, 5.787, 16.484], [6.565, 2.833, 10.745], [8.408, 1.641, 5.887], [4.251, 2.934, 7.332], [5.741, 6.997, 7.558], [2.723, 9.445, 11.705], [5.97, 5.375, 7.479], [7.142, 5.053, 6.415], [7.012, 5.334, 11.547], [5.689, 0.572, 6.149], [8.088, 7.968, 7.013], [10.138, 7.206, 8.447], [10.144, 1.309, 10.778], [2.918, 6.644, 11.525], [6.239, 4.415, 10.467], [8.391, 1.663, 7.522], [3.654, 3.369, 10.393], [6.766, 9.087, 8.998], [2.854, 0.858, 6.195], [1.548, 0.157, 5.523], [4.211, 0.313, 5.479], [0.997, 0.8, 10.029], [0.349, 7.407, 9.877], [7.057, 4.112, 13.98], [4.655, 4.608, 10.685], [1.339, 2.652, 14.162], [2.234, 4.024, 10.774], [4.683, 4.481, 7.032], [8.82, 9.139, 11.707], [3.04, 8.142, 10.859], [0.728, 0.149, 13.67], [9.291, 2.33, 9.882], [3.076, 2.492, 6.27], [1.443, 4.326, 14.418], [0.554, 5.97, 10.612], [6.43, 4.784, 8.915], [9.103, 0.157, 11.235], [9.149, 4.119, 7.928], [7.353, 5.473, 13.132], [2.651, 0.53, 7.805], [3.595, 0.706, 14.006], [9.586, 7.378, 6.914], [9.504, 0.503, 5.489], [8.792, 3.213, 5.488], [6.974, 1.133, 5.299], [4.123, 2.177, 11.415], [6.045, 9.573, 6.644], [5.678, 1.67, 11.478], [5.433, 1.809, 7.186], [8.686, 4.574, 6.434], [0.186, 2.176, 11.995], [0.207, 1.647, 13.505], [1.813, 5.446, 11.482], [1.196, 0.878, 8.439], [10.081, 2.164, 18.1], [10.424, 8.464, 6.016], [8.365, 2.511, 20.033], [1.112, 9.364, 16.029], [1.409, 3.179, 19.914], [9.505, 9.031, 15.626], [10.152, 1.249, 21.886], [3.242, 4.003, 19.579], [6.55, 7.448, 17.93], [8.199, 7.686, 19.98], [4.375, 1.323, 18.052], [10.013, 3.712, 19.483], [1.248, 7.26, 18.256], [6.595, 8.983, 19.541], [6.652, 5.028, 23.275], [6.427, 2.312, 18.013], [4.903, 8.98, 23.639], [5.166, 5.067, 19.489], [4.903, 7.612, 22.169], [2.62, 0.777, 18.946], [3.147, 3.777, 21.689], [6.651, 6.496, 21.88], [10.155, 3.777, 21.692], [10.151, 5.026, 23.278], [3.149, 1.248, 21.884], [8.192, 1.343, 17.645], [4.898, 3.73, 23.639], [1.404, 8.976, 23.641], [0.224, 4.641, 15.37], [10.15, 6.496, 21.884], [4.758, 2.522, 20.03], [1.403, 3.73, 23.651], [1.4, 0.919, 23.701], [8.401, 0.923, 23.7], [1.723, 7.695, 20.147], [8.398, 6.174, 23.698], [6.658, 3.775, 21.692], [4.902, 0.921, 23.693], [4.893, 7.804, 20.052], [4.902, 2.362, 22.168], [6.659, 9.025, 21.686], [0.997, 0.505, 17.487], [1.401, 7.611, 22.166], [1.4, 6.173, 23.699], [8.402, 7.613, 22.167], [8.576, 6.592, 18.342], [7.575, 8.374, 15.529], [1.9, 6.77, 16.369], [3.832, 3.35, 17.74], [0.098, 7.53, 14.686], [10.151, 10.273, 23.272], [2.991, 9.358, 19.619], [2.764, 5.716, 18.691], [2.911, 4.2, 15.077], [3.153, 6.497, 21.884], [6.654, 10.276, 23.271], [10.154, 9.026, 21.685], [8.08, 4.725, 18.906], [6.56, 3.584, 19.594], [3.303, 8.205, 18.016], [1.401, 2.364, 22.175], [8.403, 2.366, 22.173], [3.15, 10.273, 23.271], [8.406, 3.731, 23.65], [7.768, 10.262, 18.591], [10.419, 5.68, 18.781], [3.15, 5.025, 23.276], [6.655, 1.247, 21.881], [5.632, 9.565, 13.954], [4.903, 6.173, 23.701], [8.405, 8.98, 23.642], [4.559, 6.68, 18.374], [3.151, 9.025, 21.684], [9.789, 7.861, 17.296], [8.759, 9.077, 13.341], [4.862, 2.579, 15.284], [5.341, 0.53, 14.926], [4.931, 0.07, 16.564], [2.498, 1.411, 16.563], [2.68, 8.281, 14.227], [9.574, 5.952, 14.982], [4.965, 10.264, 19.303], [3.017, 2.141, 14.99], [7.469, 2.35, 14.173], [1.08, 9.406, 18.613], [6.996, 8.466, 13.692], [9.236, 2.014, 14.055], [7.194, 1.32, 15.626], [1.421, 5.108, 13.022], [9.589, 0.314, 16.489], [4.427, 4.147, 16.173], [8.251, 5.846, 16.296], [8.88, 5.888, 13.304], [6.68, 6.761, 15.963], [2.45, 9.886, 13.41]]}, "structure_after_r2SCAN": {"cell_angstrom": [10.5, 10.5, 29.0], "elements": "O Si Si Si O O O Si O O O O O O O Si O O Si Si O O Si O O Si O O Si O Si O Si O Si O O O Si O O O O O Si Si O O O Si O O O O Si O O Si O O O O O Si O Si O Si Si Si O O O O O Hf O Hf O O Hf Hf Hf Hf Hf O O O Hf O O O O Hf O Hf O O O O O O O O O O O O O Hf O Hf Hf O Hf Hf O O O O Hf Hf O O O Hf O O Hf O Hf Hf Hf O O O Hf O O O O Hf O O O O Ti O O O Ga O Ga Ti O Ga O O O O Ga O O Ga Ga", "tags": "111010100110101011000100100011101000011111101111011010101000010100111010111121111111212121222221221212221222122122211111211122211122221122122121111111111111111111111", "positions_angstrom": [[9.826, 8.216, 10.874], [5.995, 9.165, 10.415], [1.559, 7.892, 15.388], [6.634, 8.382, 7.556], [6.299, 1.502, 12.982], [3.826, 2.789, 8.871], [7.184, 8.668, 11.484], [9.465, 2.589, 8.324], [0.504, 2.255, 7.86], [6.454, 6.586, 13.911], [1.837, 8.055, 9.724], [0.215, 10.23, 7.818], [4.644, 8.262, 10.38], [9.564, 5.928, 6.137], [5.723, 0.214, 10.746], [0.152, 10.073, 6.182], [5.14, 5.682, 16.561], [6.541, 2.791, 10.709], [8.408, 1.641, 5.887], [4.251, 2.934, 7.332], [5.741, 6.997, 7.558], [2.767, 9.388, 11.728], [5.97, 5.375, 7.479], [7.142, 5.053, 6.415], [7.018, 5.269, 11.565], [5.689, 0.572, 6.149], [8.088, 7.968, 7.013], [10.138, 7.206, 8.447], [10.139, 1.29, 10.788], [2.919, 6.598, 11.528], [6.237, 4.383, 10.464], [8.391, 1.663, 7.522], [3.648, 3.356, 10.397], [6.766, 9.087, 8.998], [2.854, 0.858, 6.195], [1.548, 0.157, 5.523], [4.211, 0.313, 5.479], [0.989, 0.784, 10.026], [0.344, 7.392, 9.89], [7.058, 4.033, 13.998], [4.656, 4.587, 10.69], [1.335, 2.589, 14.182], [2.224, 4.01, 10.76], [4.683, 4.481, 7.032], [8.805, 9.114, 11.724], [3.053, 8.094, 10.863], [0.751, 0.091, 13.628], [9.295, 2.313, 9.881], [3.076, 2.492, 6.27], [1.441, 4.261, 14.443], [0.54, 5.962, 10.644], [6.43, 4.784, 8.915], [9.104, 0.141, 11.27], [9.149, 4.119, 7.928], [7.35, 5.4, 13.156], [2.651, 0.53, 7.805], [3.588, 0.635, 14.044], [9.586, 7.378, 6.914], [9.504, 0.503, 5.489], [8.792, 3.213, 5.488], [6.974, 1.133, 5.299], [4.107, 2.159, 11.416], [6.045, 9.573, 6.644], [5.658, 1.641, 11.473], [5.433, 1.809, 7.186], [8.686, 4.574, 6.434], [0.182, 2.157, 12.005], [0.222, 1.582, 13.501], [1.8, 5.413, 11.5], [1.196, 0.878, 8.439], [10.053, 2.066, 18.192], [10.424, 8.464, 6.016], [8.306, 2.407, 20.095], [1.057, 9.315, 16.07], [1.353, 3.076, 19.984], [9.443, 8.926, 15.765], [10.09, 1.142, 21.957], [3.185, 3.89, 19.645], [6.508, 7.364, 17.99], [8.135, 7.555, 20.05], [4.368, 1.209, 18.1], [9.965, 3.616, 19.566], [1.211, 7.154, 18.329], [6.552, 8.873, 19.617], [6.59, 4.921, 23.345], [6.374, 2.193, 18.082], [4.841, 8.873, 23.71], [5.112, 4.959, 19.575], [4.841, 7.505, 22.239], [2.602, 0.682, 18.985], [3.085, 3.67, 21.759], [6.589, 6.388, 21.951], [10.093, 3.67, 21.762], [10.089, 4.919, 23.348], [3.087, 1.141, 21.954], [8.165, 1.257, 17.749], [4.836, 3.623, 23.71], [1.342, 8.869, 23.711], [0.201, 4.562, 15.374], [10.088, 6.389, 21.955], [4.708, 2.413, 20.095], [1.341, 3.622, 23.722], [1.338, 0.812, 23.772], [8.339, 0.816, 23.771], [1.669, 7.593, 20.212], [8.336, 6.067, 23.769], [6.596, 3.668, 21.762], [4.84, 0.814, 23.764], [4.852, 7.698, 20.12], [4.84, 2.254, 22.238], [6.597, 8.918, 21.756], [0.971, 0.431, 17.564], [1.339, 7.504, 22.236], [1.338, 6.066, 23.769], [8.34, 7.506, 22.237], [8.528, 6.47, 18.42], [7.513, 8.309, 15.586], [1.848, 6.722, 16.42], [3.797, 3.242, 17.805], [0.04, 7.474, 14.761], [10.089, 10.166, 23.342], [2.942, 9.258, 19.686], [2.719, 5.593, 18.735], [2.892, 4.133, 15.133], [3.091, 6.39, 21.955], [6.592, 10.169, 23.341], [10.092, 8.918, 21.755], [8.017, 4.598, 18.925], [6.504, 3.473, 19.667], [3.259, 8.084, 18.102], [1.339, 2.257, 22.246], [8.341, 2.258, 22.244], [3.088, 10.166, 23.341], [8.344, 3.624, 23.72], [7.727, 10.181, 18.695], [10.363, 5.579, 18.877], [3.088, 4.918, 23.346], [6.593, 1.14, 21.951], [5.666, 9.543, 13.941], [4.841, 6.066, 23.772], [8.343, 8.872, 23.712], [4.52, 6.561, 18.455], [3.089, 8.918, 21.754], [9.742, 7.767, 17.406], [8.736, 9.008, 13.353], [4.822, 2.48, 15.356], [5.321, 0.462, 14.963], [4.93, -0.036, 16.593], [2.446, 1.314, 16.591], [2.632, 8.217, 14.271], [9.547, 5.875, 15.013], [4.928, 10.149, 19.346], [2.989, 2.057, 15.042], [7.484, 2.266, 14.179], [1.051, 9.314, 18.667], [6.995, 8.391, 13.736], [9.246, 1.898, 14.071], [7.163, 1.288, 15.648], [1.445, 5.045, 13.042], [9.527, 0.22, 16.584], [4.394, 4.05, 16.244], [8.224, 5.78, 16.333], [8.881, 5.805, 13.326], [6.639, 6.692, 16.031], [2.455, 9.814, 13.429]]}, "run_times": ["melt and quench of 2 cells with the learned potential PET-MAD, 64 runs (165 atoms): 2,139 to 5,651 s each on 4 vCPUs (AMD EPYC, Intel Xeon).", "r²SCAN relaxation, 128 runs (165 atoms): 107 to 778 s each on 16 vCPUs (AMD EPYC, Intel Xeon).", "HSE06 single point, 4 runs (165 atoms): 545 to 797 s each on 16 vCPUs (AMD EPYC)."]}